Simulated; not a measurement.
{"formula": "Rb2Hg3Se4", "space_group": "Ibam", "property": "lattice thermal conductivity", "of": {"temperature_K": 300}, "method": {"name": "the phonons' Boltzmann equation with three-phonon, four-phonon and isotope scattering, and wave-like tunnelling between branches, on forces from r²SCAN+rVV10", "program": "The DFT code, phono3py 4.13 and FourPhonon 1.3, with our own scripts for the force constants", "known_error": "In our tests near 300 K, some in PBEsol, crystals that were too anharmonic for this method or had imaginary modes came out at 0.3 to 4 times the measured value."}, "notes": ["The crystal is taken as perfectly ordered, and any mixing of its elements on one kind of site, as in a solid solution, would usually lower the conductivity, and greatly if their masses differ widely.", "An element's sites are numbered in the order in which the structure lists them.", "Wavevectors q are in the reciprocal axes of the conventional cell.", "The values leave out spin–orbit coupling.", "The remaining notes are on the crystal's structure and ground state.", "The gap in r²SCAN+rVV10 is typically 20 to 30% too narrow, by our tests."], "caution": "Some of these results are doubtful; see the notes after them.", "structure": {"cell": {"a": 6.424, "b": 11.704, "c": 14.492}, "sites": [["Rb", "8j", 0.2294, 0.3804, 0], ["Hg", "4a", 0, 0, 0.25], ["Hg", "8g", 0, 0.3391, 0.25], ["Se", "16k", 0.2236, 0.1315, 0.133]], "relaxed_in": "r²SCAN+rVV10", "starting_structure": "a calculated one from the Materials Project"}, "values": {"conductivity_W_per_m_K": null}, "ground_state": {"method": "r²SCAN+rVV10", "program": "dft", "energy_above_hull_meV_per_atom": 0, "magnetic_order": "none"}, "notes_on_the_results": {"notes": ["The conductivity isn't settled, since at 300 K the calculated widths of its phonons are on average 9.0% of their frequencies, and we trust this perturbation theory only up to 8%. Without four-phonon scattering, whose calculated rates are unsure once they are so high, the mean width would be 5.3%. The fitted force constants give no imaginary phonon.", "The solution itself came to 0.33 W/(m K), as a mean over directions. That and the figures below may be far off, and count as no values. In our tests, crystals that were too anharmonic mostly came out at 0.4 to 0.9 times their measured conductivities, but CuI at 4 times. The force constants were fitted to the forces in 78 randomly displaced supercells, with Born charges found by perturbation theory with r²SCAN.", "By direction, the solution came to 0.28 W/(m K) along a, 0.43 along b and 0.29 along c.", "The heat capacity is 1.34 MJ/(m³ K). In displacements as large as classical thermal motion's, the cubic forces are 26% of the harmonic ones. The strongest bonds set that figure, which says little of a loosely held atom. Over all the modes, most of which carry little heat, the phonons' widths are on average 9.0% of their frequencies, and would be 5.3% without four-phonon scattering. Four-phonon collisions make 37% of the scattering of those that carry the heat.", "Half of the heat is carried by phonons below 20 cm⁻¹, and nine tenths below 71, in a spectrum that reaches 246 and whose widest gap runs from 195 to 232. Half is carried by free paths of over 4.2 nm, in modes that hold 0.97% of the heat capacity. Half is carried by phonons that are faster than 1.1 km/s, and half by those that live longer than 3.4 ps. These medians follow whichever modes still carry the heat, so more scattering can raise them.", "By frequency, in steps of 10 cm⁻¹ from zero, the shares of the heat are 17, 33, 16, 9, 6, 4, 4, 4, 2 and 2%, with 4% above 100. By branch, counted from the lowest at each wavevector, the first 6 carry 16, 24, 21, 3, 1 and 1%, and the other 48 together 34%.", "These are the 8 modes with the largest shares of the heat on this mesh of 450 wavevectors, each with its number of equivalent wavevectors, its frequency, speed and lifetime, and their joint share: branch 3 at q = (0, 0, 1/5), ×2, 12 cm⁻¹, 2.5 km/s, 26 ps, 4.6%; branch 2 at q = (0, 1/5, 0), ×2, 9 cm⁻¹, 1.6 km/s, 38 ps, 3.7%; branch 3 at q = (0, 1/5, 0), ×2, 14 cm⁻¹, 2.3 km/s, 15 ps, 3.1%; branch 2 at q = (1/9, 1/5, 1/5), ×8, 12 cm⁻¹, 1.4 km/s, 12 ps, 2.7%; branch 1 at q = (0, 1/5, 1/5), ×4, 9 cm⁻¹, 1.2 km/s, 27 ps, 2.5%; branch 3 at q = (0, 1/5, 1/5), ×4, 18 cm⁻¹, 2.1 km/s, 8.5 ps, 2.3%; branch 3 at q = (1/9, 0, 0), ×2, 13 cm⁻¹, 2.2 km/s, 11 ps, 2.1%; branch 1 at q = (1/9, 0, 1/5), ×4, 10 cm⁻¹, 1.4 km/s, 17 ps, 1.9%. The modes nearest Γ also stand for the longer waves that the mesh misses, so their shares, and those of the lowest frequencies, depend on the mesh. The four-phonon rates are sampled at random, so the lifetime and share of a mode that is scattered mostly that way can be far off.", "It would be 38% higher without four-phonon scattering, the same with one isotope of each element, and the same by relaxation times, which treat every collision as resisting the flow. Tunnelling between modes gives 46% of it, or 0.15 W/(m K), which is left out of the shares of the heat above. Our own correction for the longest sound waves, which phono3py's mesh samples poorly, gives 7% of the conductivity. In grains of 100 nm, whose walls scatter every phonon, it is 0.31 W/(m K), or 94% as much. That includes 0.15 W/(m K) of tunnelling, which was calculated again with the walls' scattering added to the modes' widths. Of the heat in those grains, tunnelling aside, half is carried below 22 cm⁻¹ and nine tenths below 73, and the lowest three branches carry 56%. With tunnelling, the conductivity within such a grain is 0.26 W/(m K) along a, 0.40 along b and 0.27 along c. Tunnelling isn't calculated again for the mean values without four-phonon scattering and with one isotope of each element, but is held at 0.15 W/(m K).", "By the fitted force constants, the lowest optical mode at Γ is 20 cm⁻¹, moving the atoms mostly along b, with 40% of its kinetic energy on Se, 39% on Hg (30% on Hg2) and 21% on Rb; and the lowest mode of the waves that double the cell, at the zone-boundary point q = (0, 0, 1), is 8 cm⁻¹, moving the atoms mostly along a, with 68% of its kinetic energy on Hg (48% on Hg2 and 20% on Hg1) and 31% on Se. Under 40 cm⁻¹ the fit can be off by tens of cm⁻¹, and can hide a weak instability. A mode can be low because its atoms are heavy, so these shares needn't show which atom is held most loosely.", "At 300 K its phonons are strongly damped. Heat then also shifts their frequencies, which is left out, and can change the value by a third or more.", "In its harmonic spectrum, by frozen waves, a mode at Γ or on the zone's boundary is too soft, beside the calculation's noise, to be sure of its frequency or that it's real."]}, "run_times": {"this_property": ["Drawing of randomly displaced supercells: 1 s on 4 vCPUs (Intel Xeon).", "r²SCAN+rVV10 single point, 82 runs: from 8 s (54 atoms, 4 k-points) to 66 s (90 atoms, 4 k-points) on 16 vCPUs, summing to 33 min.", "r²SCAN DFPT permittivity and Born charges with their ground state (18 atoms, 45 k-points, further k-points of its own for the field's response): 2.2 min on 16 vCPUs (AMD EPYC).", "phono3py and FourPhonon, phonon Boltzmann transport with three-phonon scattering and randomly sampled four-phonon processes, after a fit of force constants to given forces (18 atoms, 450 three-phonon q-points): 4.5 min on 16 vCPUs (AMD EPYC).", "Together these used 11 vCPU-hours."]}}